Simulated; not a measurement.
{"formula": "Rb3Cu2PdCl9", "space_group": "P-3m1", "property": "a calculation that gave no result", "of": {"calculation": "magnetocrystalline anisotropy", "settings": {"functional": "r2SCAN", "self-consistent": false}}, "method": {"name": "magnetocrystalline anisotropy, for the crystal as relaxed in r²SCAN+U (U = 3 eV on Cu)", "program": "dft"}, "notes": ["The remaining notes are on the crystal's structure and ground state.", "r²SCAN+U can choose the wrong magnetic order, or give one to a crystal that really has none."], "caution": "The crystal's structure or ground state is in some doubt; see the notes after the results.", "structure": {"cell": {"a": 6.932, "c": 8.454}, "sites": [["Rb", "1a", 0, 0, 0], ["Rb", "2d", "1/3", "2/3", 0.3266], ["Cu", "2d", "1/3", "2/3", 0.8424], ["Pd", "1b", 0, 0, 0.5], ["Cl", "3e", 0.5, 0, 0], ["Cl", "6i", 0.1655, 0.8345, 0.6648]], "relaxed_in": "r²SCAN+U (U = 3 eV on Cu)", "starting_structure": "a calculated one from the Alexandria database"}, "ground_state": {"method": "r²SCAN+U", "program": "dft", "energy_above_hull_meV_per_atom": 16, "magnetic_order": "ferrimagnetic"}, "notes_on_the_results": {"notes": ["The anisotropy is not settled, since the spins' response to spin–orbit coupling could not be solved.", "The remaining notes are on the crystal's structure and ground state.", "The crystal comes out as a metal with its U, which suits insulators: a U favours moments, and an order of charges or orbitals that would open a gap can be missed."]}, "run_times": {"this_calculation": ["r²SCAN single point with force-theorem magnetic anisotropy (15 atoms, 135 k-points, spin-polarised): 1.8 min on 16 vCPUs (Intel Xeon).", "pymatgen, Ewald sums of magnetic dipoles: 1 s on 4 vCPUs (Intel Xeon).", "r²SCAN single point with force-theorem magnetic anisotropy, stopped by an error (15 atoms, 135 k-points, 1,080-point k-mesh for the non-self-consistent bands, spin-polarised): 96 s on 16 vCPUs (AMD EPYC).", "Together these used 54 vCPU-minutes."]}}